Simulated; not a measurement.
{"formula": "Cs3Ag2YF9", "space_group": "P-3m1", "property": "Bader charges", "method": {"name": "r²SCAN, with Bader's analysis of the density", "program": "our DFT code", "known_error": "In our tests on over 100 crystals, our DFT code's and VASP's mean charges of an element differed by 0.01 e in the median, and by about 0.3 e at most, in perchlorates, where our DFT code's match a calculation with all the electrons."}, "notes": ["Sites are numbered by element in the order of the structure's list, and are given only where an element's atoms differ by 0.05 e or more.", "A Bader charge is not an oxidation state: in a salt it's usually smaller, and in an alloy it also counts how the atoms share the space.", "Our own script averages the atoms' charges, and gives any maximum of the density on a bond between two like atoms of a non-metal or metalloid to those atoms.", "Electrons between the atoms, as in an electride, count as an atom's unless the density has a maximum there.", "The remaining notes are on the crystal's structure and ground state.", "Without a U, r²SCAN can turn an insulating oxide or halide with moments into a metal.", "r²SCAN can give a metal moments that are too large, or that the real one lacks, and can choose the wrong order."], "caution": "The crystal's structure or ground state is in some doubt; see the notes after the results.", "values": {"mean_charges_e": {"Cs": 0.92, "Ag": 1.02, "Y": 2.35, "F": -0.79}, "charges_of_unlike_sites_e": {"F1": -0.75, "F2": -0.82}, "mean_basin_volumes_Å3": {"Cs": 32.8, "Ag": 16.5, "Y": 12.1, "F": 15.2}}, "structure": {"cell": {"a": 6.396, "c": 7.928}, "sites": [["Cs", "1a", 0, 0, 0], ["Cs", "2d", "1/3", "2/3", 0.31], ["Ag", "2d", "1/3", "2/3", 0.8365], ["Y", "1b", 0, 0, 0.5], ["F", "3e", 0.5, 0, 0], ["F", "6i", 0.1599, 0.8401, 0.658]], "relaxed_in": "r²SCAN", "starting_structure": "a calculated one from the Alexandria database"}, "ground_state": {"method": "r²SCAN", "program": "our DFT code", "energy_above_hull_meV_per_atom": 11, "magnetic_order": "ferromagnetic", "kind_of_order_is_decided_in_this_method": false}, "notes_on_the_results": {"notes": ["The remaining notes are on the crystal's structure and ground state.", "The magnetic order is undecided, since the lowest states are too close to rank with confidence.", "The Ag ions lie on a symmetry axis and, by a rough count from the net moment, may have their d level partly filled. Uniform strains that split it led to no clearly lower state, but no run started from a Jahn–Teller distortion that alternates from ion to ion. So r²SCAN could have missed a gap that needs such a distortion, or an order of the orbitals or charges.", "The ground state's Fermi level lies about 0.2 eV below a gap of about 3.5 eV, with 1 hole between them for every 15 atoms."]}, "run_times": {"this_property": ["Our DFT code, r²SCAN single point with Bader charges (15 atoms, 486 k-points, spin-polarised): 23 s on 16 vCPUs (AMD EPYC)."]}}